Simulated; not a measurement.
{"formula": "C4H4ClN3", "space_group": "Cmce", "property": "orbital make-up of the electronic states", "method": {"name": "r²SCAN+rVV10, with Löwdin's projections of the states", "program": "our DFT code", "known_error": "In our tests on 61 crystals, our DFT code and VASP agreed within 0.05 eV on a centre and 1 point on a share nine times in ten, but another choice of orbitals often changes a share by 10 to 60% of itself, and typically moves a centre by 0.1 eV, or by 0.3 for an early metal's d and 0.7 for a metal's p."}, "notes": ["Our DFT code projects the states on free atoms' orbitals, made orthogonal by Löwdin's method, and our own script averages over energy, so counts and shares are approximate.", "A shell's centre is the mean energy of the middle 80% of its filled states, over all its element's atoms, and its marks are the means around their 10% and 90% points. Its count includes its share of the bonds, so a formally empty shell has one too.", "What a shell has below the lowest energy that is counted, as in the 2s bands of N, O and F, is left out, so its count can be short.", "Energies are from the valence-band top, and states are counted down to −12 eV. A shell may have gaps between its marks, so its centre is a mean and needn't be a level. Weight in a distant band can pull a mark far out, and the centre too.", "The shares of the highest filled and the lowest empty state are means over any states that are degenerate with them. Those within 0.3 eV can differ, since a flatter band nearby can outweigh that state.", "The rest of the states lies in shells that aren't named, such as most elements' outer s, or in no orbital, as between the atoms.", "The remaining notes are on the crystal's structure and ground state.", "In a crystal of molecules, the gap in r²SCAN+rVV10 was typically 35 to 45% narrower than by G₀W₀ in our tests."], "structure": {"cell": {"a": 7.454, "b": 8.024, "c": 16.617}, "sites": [["C", "8f", 0, 0.0835, 0.1602], ["C", "8f", 0, 0.1737, 0.9421], ["C", "16g", 0.1593, 0.015, 0.1323], ["H", "16g", 0.1172, 0.1631, 0.5194], ["H", "16g", 0.2119, 0.0652, 0.3489], ["N", "8f", 0, 0.1938, 0.4911], ["N", "16g", 0.1607, 0.1125, 0.9184], ["Cl", "8f", 0, 0.252, 0.225]], "relaxed_in": "r²SCAN+rVV10", "starting_structure": "a measured one from the Crystallography Open Database"}, "values": {"filled_shells": {"C 2p": {"electrons_per_atom": 2.3, "centre_eV": -5.88, "lower_mark_eV": -9.5, "upper_mark_eV": -1.9}, "H 1s": {"electrons_per_atom": 0.6, "centre_eV": -6.86, "lower_mark_eV": -9.5, "upper_mark_eV": -4.2}, "N 2p": {"electrons_per_atom": 3.7, "centre_eV": -4.52, "lower_mark_eV": -9.5, "upper_mark_eV": -0.8}, "Cl 3p": {"electrons_per_atom": 5.1, "centre_eV": -3.78, "lower_mark_eV": -7.0, "upper_mark_eV": -1.9}}, "shares_within_0.3_eV_of_the_valence_band_top_percent": {"N 2p": 59, "C 2p": 28, "Cl 3p": 10, "the rest": 2}, "shares_within_0.3_eV_of_the_conduction_band_bottom_percent": {"C 2p": 58, "N 2p": 36, "the rest": 5}, "shares_of_the_highest_filled_state_percent": {"N 2p": 60, "C 2p": 27, "Cl 3p": 10, "the rest": 2}, "shares_of_the_lowest_empty_state_percent": {"C 2p": 57, "N 2p": 37, "the rest": 5}}, "ground_state": {"method": "r²SCAN+rVV10", "program": "our DFT code", "energy_above_hull_meV_per_atom": 263, "magnetic_order": "none"}, "notes_on_the_results": {"notes": ["The remaining notes are on the crystal's structure and ground state.", "Its volume ends 7% smaller than in the measured structure from which it began. The calculation leaves out thermal and zero-point expansion.", "Another structure of this formula, a measured one (COD 2233704) in space group P2_1/c, made of separate C₄H₄N₃Cl molecules whose atoms are bonded differently, lies 16 meV per atom below the crystal."]}, "run_times": {"this_property": ["Our DFT code, r²SCAN+rVV10 single point with density of states (48 atoms, 75 k-points, 400-point k-mesh for the density of states): 40 s on 16 vCPUs (AMD EPYC)."]}}